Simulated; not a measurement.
{"formula": "GeNTe", "space_group": "C2/m", "property": "surface energy and band edges", "of": {"face": "(0 2 3)", "terminations": ["half a plane of Te, with Ge at 0.26 Å, Ge at 1.88 Å, 2 Te at 2.14 Å and Ge at 2.39 Å beneath it as cut", "N, with N at 0.29 Å, N at 2.13 Å, half a plane of Te at 2.27 Å and N at 2.43 Å beneath it as cut"]}, "method": {"name": "r²SCAN+rVV10 on a slab, with HSE06 for the band edges that are marked so", "program": "dft", "known_error": "In our tests on ten faces, ionisation energies were on average 0.4 eV off in HSE06 and 0.8 in r²SCAN, and up to 1.1 and 1.7 too low (MgO), and seven faces' affinities 0.3 and 0.4 eV off on average, and up to 0.9 and 1.2; the surface energy is untested."}, "notes": ["Layers, chains or molecules can stay where the learned potential left them, with forces under the limit, so the outer atoms' moves are unsure.", "The cut isn't flat, but goes round some atoms.", "The cut breaks 5.2 Ge–Te (3.00 Å) bonds per nm², for the two new faces together.", "The slab's two sides differ, so its energy and stress are their means, and any pair of numbers is in the order of the terminations.", "The slab is bare and stoichiometric. A learned potential (PET-OMat) chose its cut and starting positions, from which r²SCAN+rVV10 relaxed it, with its middle held. A reconstruction may have been missed.", "The values leave out spin–orbit coupling."], "caution": "Some of these results are doubtful; see the notes after them.", "values": {"mean_surface_energy_J_per_m2": 0.2, "ionisation_energy_eV": [4.3, 4.25], "electron_affinity_eV": [3.86, 3.81], "ionisation_energy_hse06_eV": [4.41, 4.35], "electron_affinity_hse06_eV": [3.65, 3.59], "mean_tensile_surface_stress_averaged_over_directions_N_per_m": -0.3, "outer_atoms_move_out_from_slab_middle_A": [{"Te": -0.02}, {"N": -0.33}]}, "structure": {"cell": {"a": 5.959, "b": 5.957, "c": 9.375, "beta": 102.46}, "sites": [["Ge", "4i", 0.2071, 0, 0.3731], ["N", "4i", 0.0927, 0, 0.0229], ["Te", "4i", 0.3069, 0, 0.6674]], "relaxed_in": "r²SCAN+rVV10", "starting_structure": "a calculated one from the Alexandria database", "slab": {"atoms": 54, "thickness_A": 19.2, "surface_cell": {"a": 5.96, "b": 12.83, "gamma": 94.3}}}, "ground_state": {"method": "r²SCAN+rVV10", "program": "dft", "energy_above_hull_meV_per_atom": 170, "magnetic_order": "none"}, "notes_on_the_results": {"notes": ["The final run, on a finer mesh than the relaxation's, leaves forces of up to 0.11 eV/Å, so the moves are rough.", "Another cut of this face gives 0.19 J/m², as the mean of its two sides.", "The remaining notes are on the crystal's structure and ground state.", "In r²SCAN+rVV10, a gap as narrow as this crystal's is often half the real one, or less."]}, "run_times": {"this_property": ["The learned potential PET-OMat, first guess at the structure, which DFT may not use (6 atoms): 8 s on 4 vCPUs (AMD EPYC).", "The learned potential PET-OMat, screening and relaxations of candidate slabs, 3 runs (at most 128 atoms): from 70 s (1 face) to 6.1 min (14 faces) on 16 vCPUs (AMD EPYC), summing to 10 min.", "r²SCAN+rVV10 single point, 14 runs: from 6 s (6 atoms, 240 k-points) to 85 s (54 atoms, 15 k-points, cell with vacuum) on 16 vCPUs, summing to 7.6 min.", "r²SCAN+rVV10 single point, 4 runs: from 7 s (6 atoms, 196 k-points) to 19 s (12 atoms, 49 k-points, cell with vacuum) on 4 vCPUs (AMD EPYC), summing to 47 s.", "r²SCAN+rVV10 relaxation in a fixed cell, 8 runs (cell with vacuum): from 22 s (12 atoms, 36 k-points, 9 steps) to 3.0 min (54 atoms, 8 k-points, 18 steps) on 16 vCPUs, summing to 11 min.", "r²SCAN+rVV10 single point with band energies, 4 runs (cell with vacuum): from 49 s (18 atoms, 49 k-points, bands at 34 k-points) to 2.2 min (54 atoms, 15 k-points, bands at 22 k-points) on 16 vCPUs, summing to 5.7 min.", "r²SCAN+rVV10 single point with band energies, 2 runs (6 atoms, bands at 1 k-point): 6 s (147 k-points) and 7 s (128 k-points) on 4 vCPUs (AMD EPYC).", "HSE06 single point with band energies (6 atoms, 128 k-points, bands at 6 k-points): 18 s on 16 vCPUs (AMD EPYC).", "HSE06 single point, 4 runs (cell with vacuum): from 16 s (12 atoms, 16 k-points) to 3.5 min (36 atoms, 6 k-points) on 16 vCPUs, summing to 6.6 min.", "Together these used 11 vCPU-hours.", "These runs were for 4 cuts of its faces together."]}}